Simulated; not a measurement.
{"formula": "Ca2LaRh", "space_group": "Pnma", "property": "electric field gradients and quadrupole couplings", "method": {"name": "r²SCAN", "program": "dft", "known_error": "In our tests on 74 crystals, 83 quadrupole couplings of various elements lay typically 10% from the measured ones, and within 25% four times in five, though small ones can be far off."}, "notes": ["The gradients are for atoms at rest. Vzz is the tensor's principal value of largest size. A coupling is the size of eQVzz/h, for the isotope's tabulated quadrupole moment Q (Stone, IAEA, INDC(NDS)-0833, 2021)."], "caution": "Some of these results are doubtful; see the notes after them.", "structure": {"cell": {"a": 7.493, "b": 10.015, "c": 6.693}, "sites": [["Ca", "8d", 0.1685, 0.0711, 0.1718], ["La", "4c", 0.059, 0.25, 0.6535], ["Rh", "4c", 0.3671, 0.25, 0.494]], "relaxed_in": "r²SCAN", "starting_structure": "a calculated one from the Alexandria database"}, "values": {"sites": {"Ca": {"Vzz_1e21_V_per_m2": -1.56, "asymmetry": 0.84, "isotope": "43Ca", "quadrupole_coupling_size_MHz": 1.54, "highest_NQR_line_MHz": 0.306}, "La": {"Vzz_1e21_V_per_m2": 10.2, "asymmetry": 0.2, "Vzz_axis": "towards a neighbouring Rh", "isotope": "139La", "quadrupole_coupling_size_MHz": 50.9, "highest_NQR_line_MHz": 10.9}, "Rh": {"Vzz_1e21_V_per_m2": -11.7, "asymmetry": 0.78}}}, "ground_state": {"method": "r²SCAN", "program": "dft", "energy_above_hull_meV_per_atom": 7, "magnetic_order": "none"}, "notes_on_the_results": {"notes": ["At Ca and Rh, a coarser mesh of k-points may change the gradient by up to a quarter, or by 0.04 × 10²¹ V/m² where it is small.", "Where the asymmetry is near 1, Vzz's sign and axis say little.", "The remaining notes are on the crystal's structure and ground state.", "The crystal lies 7 meV per atom above another structure of this formula, one from Alexandria in space group Cmcm."]}, "run_times": {"this_property": ["r²SCAN single point with electric field gradients, 2 runs (16 atoms): 15 s (180 k-points) and 18 s (400 k-points) on 16 vCPUs (AMD EPYC)."]}}